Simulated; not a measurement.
{"step": "CH2NH* → CH2* + NH*", "face": "CsCl-type RuSi(110)", "about": "Part of a network of reactions for the thermal atomic layer deposition of RuSi on itself. The slab was cut from the crystal at rev-vdW-DF2's lattice (a = 2.931 Å), and is 6.3 Å thick, with its lowest 50% of atoms held and Ru and Si outermost. In rev-vdW-DF2 it had the lowest surface energy of 8 endings of 5 low-index faces that aren't polar, each in its smallest cell, at chemical potentials midway between those of the film's equilibria with its two neighbouring solids. In rev-vdW-DF2's tests of this slab with Cl, CO and an adatom, a finer k-mesh than the energies' moved an energy of adsorption by up to 0.03 eV (1.5%), a wider cell (where the site was the same) by 0.02 eV (1.1%), and more held layers by 0.04 eV (2.2%), where the percentages are of those energies' mean size. The film is taken to be this form of the crystal, though it may grow in another, or be amorphous.", "method": "Plane-wave PAW DFT in our DFT code. rev-vdW-DF2 made the structures and vibrations, from starts that learned potentials proposed, and r²SCAN+rVV10, optB88-vdW and RPBE are single points on those structures. optB88-vdW is close kin to rev-vdW-DF2, so their agreement shows little, and RPBE has no dispersion, so it binds large fragments too weakly. A star marks what is adsorbed. Each fragment is alone in its cell on a clean face, where a film that grows is crowded and rough. Energies are electronic, with no zero-point energy unless they say so. The slab is Ru32Si32, with its lowest 32 atoms held, in a cell of 0.97 nm² by 22.5 Å, with a dipole correction. Its k-mesh is 2×2 shifted for structures and 3×3 for energies, which are extrapolated from a Gaussian smearing of 0.2 eV. Each energy had a search for lower electronic states. rev-vdW-DF2's also tested for a magnet, and the other methods have spin only where it found one. Wavenumbers are with the slab held still, so by the reduced mass the stretch of a bond to one of its atoms is too low, by up to about half where that atom is much the lighter. Reactants and products are each at their lowest found, and apart, from runs that aren't among those timed here. Free molecules and solids were relaxed in rev-vdW-DF2 too, in cells and meshes of their own, and each method has one cutoff for them and the slab. Atoms count as bonded within 1.22 times the sum of their covalent radii plus 0.1 Å, and hollows of different stacking aren't told apart.", "search": "The learned potential PET-MAD began 18 scans and 40 guesses with the bonds half made, and refined the lowest, which it also tried at 24 other places. Another learned potential climbed from 32 copies of the lowest tops. DFT tried 1 of the lowest paths, and a lower one may exist. Moves between sites and conformers are taken to be faster than the step. One calculator jumped between all these structures, which is the likely cause of any warning on its trajectory's energy.", "known_errors": ["Against 15 barriers of small molecules on Ru, Rh, Ir and NiAl, derived from measurements (three are those of functionals that match molecular beams, one of them RPBE), the mean absolute error was 0.41 eV (46% of the mean size) in rev-vdW-DF2, 0.50 (55%) in r²SCAN+rVV10, 0.35 (39%) in optB88-vdW and 0.16 (18%) in RPBE. On average rev-vdW-DF2 put the 7 from the gas 0.56 eV (77%) too low, the 5 splittings on the surface 0.29 eV (31%) too low and the 3 recombinations 0.28 eV (22%) too high. In rev-vdW-DF2, 29 differences between them of over 0.2 eV (0.87 on average) were 58% off, and 86% had the right sign. So rev-vdW-DF2 missed our pass mark (0.2 eV and 25%, with differences under 50% off and 85% right in sign). RPBE met it. Trends between faces are barely tested. No measured case had a halogen, a precursor or a large ligand, or was on Mo or a silicide.", "A random 162 steps were searched again on PET-MAD alone, about three times as hard and from another seed. In rev-vdW-DF2 its top was over 0.1 eV lower (about 14% of a typical barrier) in 24, and that much higher in 11. Only 10 of the lower ones were converged saddles that lead to the products, and those were at most 0.5 eV lower.", "As a test of the program alone, VASP made r²SCAN+rVV10 single points on the same structures for 1099 steps of smaller fragments without spin. Its barriers differed from our DFT code's by a mean 0.004 eV (0.6% of their mean size), and by at most 0.03."], "outcome": "The top is a saddle that was converged on DFT's forces, with a negative curvature along its mode. DFT relaxations from its two sides gave the structures before and after it. Those could stop at 0.05 eV/Å, so either may be a shelf and no true minimum.", "top_above_the_reactants_eV": {"rev-vdW-DF2": 1.44, "r²SCAN+rVV10": 1.45, "optB88-vdW": 1.43, "RPBE": 1.48, "range": "0.05 eV, 3% of their mean size (0.02 eV without RPBE)"}, "top_above_the_free_molecule_eV": {"rev-vdW-DF2": 0.18, "r²SCAN+rVV10": 0.05, "optB88-vdW": 0.24, "RPBE": 1.09, "range": "1.04 eV, 267% of their mean size (0.19 eV without RPBE)", "signs": "agree"}, "reaction_energy_eV": {"rev-vdW-DF2": 0.02, "r²SCAN+rVV10": -0.11, "optB88-vdW": 0.03, "RPBE": 0.26, "range": "0.37 eV, 352% of their mean size (0.14 eV without RPBE)", "signs": "differ, but only by RPBE's"}, "rates": {"about": "By transition-state theory, at kT/h over the highest in free energy of the top and the two sides, with no tunnelling, diffusion or count of equivalent paths. Where two fragments meet, a constant is per site, and is to be multiplied by both coverages. The adsorbate's atoms vibrate harmonically on a rigid slab, with imaginary modes and those under 50 cm⁻¹ raised to that, which understates the entropy of what is loosely bound.", "°C": [200, 300, 400], "forward": {"rev-vdW-DF2_zero_point_change_to_the_top_eV": -0.12, "rev-vdW-DF2_prefactor_over_the_top_at_300_°C_per_s": "1.7e+13", "log10_rate_constant_per_s": {"rev-vdW-DF2": [-1.0, 1.5, 3.4], "r²SCAN+rVV10": [-1.1, 1.5, 3.3], "optB88-vdW": [-0.9, 1.7, 3.5], "RPBE": [-1.4, 1.3, 3.1], "range": [0.5, 0.4, 0.4], "range_without_RPBE": [0.2, 0.2, 0.2]}}, "backward": {"rev-vdW-DF2_zero_point_change_to_the_top_eV": 0.0, "rev-vdW-DF2_prefactor_over_the_top_at_300_°C_per_s": "1.5e+13", "log10_rate_constant_per_s": {"rev-vdW-DF2": [-2.1, 0.6, 2.5], "r²SCAN+rVV10": [-3.5, -0.6, 1.5], "optB88-vdW": [-1.8, 0.9, 2.7], "RPBE": [0.1, 2.5, 4.1], "range": [3.6, 3.1, 2.6], "range_without_RPBE": [1.7, 1.5, 1.2]}}, "from_the_gas": {"about": "Of an ideal gas that is trapped at every collision, and then either leaves or takes this step, on 15 sites a nm².", "collisions_per_site_and_s_at_10_Pa": [15000.0, 14000.0, 13000.0], "log10_chance_per_collision": {"rev-vdW-DF2": [-6.4, -6.0, -5.7], "r²SCAN+rVV10": [-5.0, -4.9, -4.7], "optB88-vdW": [-7.0, -6.5, -6.2], "RPBE": [-16.0, -14.0, -12.5], "range": [11.0, 9.1, 7.8], "range_without_RPBE": [2.0, 1.6, 1.5]}}}, "in_rev-vdW-DF2": {"apart": {"CH2NH*": "C to 1 Ru; N to 1 Ru and 1 Si", "CH2*": "C to 2 Ru and 1 Si; H to 1 Ru", "NH*": "N to 2 Ru and 1 Si"}, "along_the_path": {"before": {"eV_against_the_top_on_the_structures_mesh": -1.04, "parting_C1–N4_Å": 1.49, "bonded": "C to 1 Ru; N to 1 Ru and 1 Si"}, "top": {"eV_against_the_top_on_the_structures_mesh": 0.0, "parting_C1–N4_Å": 2.19, "bonded": "C to 1 Ru; N to 1 Ru and 1 Si"}, "after": {"eV_against_the_top_on_the_structures_mesh": -0.78, "parting_C1–N4_Å": 3.65, "bonded": "C to 1 Ru; N to 2 Ru and 1 Si"}}, "at_the_top": {"bonds_to_the_slab_Å": {"C1–Ru(s)": [2.03], "N4–Si(s)": [1.74], "N4–Ru(s)": [2.15]}, "own_bonds_Å": {"C1–H2": 1.1, "C1–H3": 1.1, "N4–H5": 1.02}, "bader_charge_e": -1.19, "bader_charges_e": {"C1": -0.23, "H2": 0.04, "H3": 0.05, "N4": -1.43, "H5": 0.39}, "work_function_eV": {"clean": 5.14, "with_it": 4.64}, "d_band_centre_of_the_bonded_atoms_when_clean_eV": -1.33, "largest_move_of_a_slab_atom_Å": 0.25, "wavenumbers_cm-1": "383i 181 213 346 509 622 640 659 713 803 908 1355 2969 3056 3399", "structure_Å": "C1 0.00 0.00 1.77; H2 -0.31 -0.85 2.39; H3 0.09 0.92 2.35; N4 -2.07 0.48 1.25; H5 -2.62 0.19 2.07; Ru(s) 0.91 -0.31 -0.02; Si(s) -1.52 -0.53 -0.07; Ru(s) -2.54 2.09 -0.10"}}, "notes": ["No barrier was sought between the gas and its adsorbed state."], "run_times": ["a search for a fragment's poses with the learned potential PET-MAD (69 atoms): 306 s on 16 vCPUs (Intel Xeon).", "a search for a step's saddles with the learned potential PET-MAD (69 atoms): 585 s on 16 vCPUs (AMD EPYC).", "rev-vdW-DF2 search for a saddle and its ends in our DFT code, with the learned potential PET-MAD choosing the steps (69 atoms): 759 s on 16 vCPUs (Intel Xeon).", "rev-vdW-DF2 relaxation of a slab in our DFT code (64 atoms): 22 s on 16 vCPUs (AMD EPYC).", "rev-vdW-DF2 single point on a slab in our DFT code, with a search for lower electronic states, 3 runs (64 to 69 atoms): 13 to 375 s each on 16 vCPUs (AMD EPYC).", "r²SCAN+rVV10 single point on a slab in our DFT code, with a search for lower electronic states, 2 runs (64 to 69 atoms): 57 to 87 s each on 16 vCPUs (AMD EPYC).", "optB88-vdW single point on a slab in our DFT code, with a search for lower electronic states, 2 runs (64 to 69 atoms): 25 to 27 s each on 16 vCPUs (AMD EPYC).", "RPBE single point on a slab in our DFT code, with a search for lower electronic states, 2 runs (64 to 69 atoms): 15 to 24 s each on 16 vCPUs (AMD EPYC).", "searches for saddles and their ends with a learned potential, and not DFT (69 atoms): 5 s on one shared H100.", "rev-vdW-DF2 force constants of an adsorbate by finite differences in our DFT code (69 atoms): 266 s on 16 vCPUs (AMD EPYC)."]}